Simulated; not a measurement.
{"formula": "Lu2CdS4", "space_group": "Fd-3m", "property": "effective masses", "method": {"name": "r²SCAN without spin–orbit coupling or phonons, as the bare bands' conductivity masses, averaged over each edge's carriers at 300 K", "program": "The DFT code and BoltzTraP2 26.3.1", "known_error": "In our tests against HSE06 with spin–orbit coupling, r²SCAN's mean masses were 8% off for the electrons of 12 semiconductors and 13% off for the holes of nine, which were mostly too light."}, "notes": ["The distance to the next band is the least at one k-point, among the states within 0.1 eV of the edge.", "Spin–orbit coupling splits a degenerate valence top, and in our tests on nine cubic crystals made the holes' density-of-states mass 1.8 times lighter.", "The remaining notes are on the crystal's structure and ground state.", "The gap in r²SCAN is typically 20 to 30% too narrow, by our tests."], "caution": "The crystal's structure or ground state is in some doubt; see the notes after the results.", "values": {"electron_mass_mₑ": 0.27, "electron_density_of_states_mass_mₑ": 0.26, "effective_density_of_conduction_states_at_300_K_per_cm3": 3.3e+18, "conduction_bottom_at": "Γ", "distance_to_the_next_conduction_band_eV": 1.16, "hole_mass_mₑ": 0.96, "hole_density_of_states_mass_mₑ": 2.4, "effective_density_of_valence_states_at_300_K_per_cm3": 9.2e+19, "valence_top_at": "Γ", "distance_to_the_next_valence_band_eV": 0.0}, "structure": {"origin_choice": 2, "cell": {"a": 11.061}, "sites": [["Lu", "16c", 0, 0, 0], ["Cd", "8b", 0.375, 0.375, 0.375], ["S", "32e", 0.2418, 0.2418, 0.2418]], "relaxed_in": "r²SCAN", "starting_structure": "a measured one from the Crystallography Open Database"}, "ground_state": {"method": "r²SCAN", "program": "dft", "energy_above_hull_meV_per_atom": 0, "magnetic_order": "none"}, "notes_on_the_results": {"notes": ["Three bands meet at the valence top.", "The remaining notes are on the crystal's structure and ground state.", "Learned potentials relaxed some other structures of this formula and put them higher, and DFT didn't calculate them, so one may still be lower."]}, "run_times": {"this_property": ["r²SCAN single point with band energies, 2 runs (14 atoms, 3×3×3 k-mesh): 11 s (bands at 16 k-points) and 15 s (bands at 40 k-points) on 4 vCPUs (AMD EPYC).", "r²SCAN single point with band energies, 4 runs (14 atoms, 3×3×3 k-mesh): from 10 s (bands at 64 k-points) to 23 s (bands at 320 k-points) on 16 vCPUs (AMD EPYC), summing to 69 s.", "BoltzTraP2, band interpolation and Boltzmann transport (14 atoms, 4 bands, 198 irreducible k-points): 7 s on 4 vCPUs (AMD EPYC).", "Together these used 21 vCPU-minutes."]}}